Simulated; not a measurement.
{"series": "A surface atom desorbs with its end groups (the surface: Si(100)-(2×1), with one X on each dimer atom; the site: 1; the atom's end groups: X₂; the atom's bonds to the solid: 2; the earlier steps: 1 × X₂; the reacting element: Ge; what leaves with it: X₂)", "what_changes": "the halogen X", "about": "These values are gathered from the members' own records, and the series may have further members that aren't given here. A pair of members is compared in the methods that have both. The methods disagree on it if two put it in opposite orders, each by more than any stated margin, and it's otherwise too close to tell if one is within that margin. Signs are counted likewise. A percentage is null where the mean size is within the margin. Agreement between methods doesn't show that they're right.", "quantities": [{"quantity": "the barrier from the lowest earlier minimum on the surface to the saddle, in eV", "methods_and_checks": [{"for": ["F"], "about": "Plane-wave PAW DFT on slabs in the DFT code, with no zero-point terms. A learned potential proposed the structures, r²SCAN+rVV10 converged them, and any other method is a single point on those. Against seven measured activation energies of eliminations from silanes, halodisilanes and germanes in the gas, r²SCAN+rVV10 with zero-point terms was off by 0.18 eV on average (8%), and missed our mark on the changes between like reactions (0.28 eV off, or about 100% of their mean size). On those molecules ωB97M-V (7%) and CCSD(T) (5%) met our marks. Taking SiF₂, SiCl₂, GeCl₂ or GeBr₂ out of a whole dimer on a perfect (100) terrace needed about twice the energy that their measured desorption temperatures imply (2.1 eV or 93% more, for an assumed prefactor of 10¹⁴ per second), which missed our mark, so a real face probably loses them by another route. RPBE has no dispersion term, so can put a state that dispersion binds, as it does a large adsorbed molecule, far too high. The methods' agreement is therefore also counted without it. A value “on a cluster” is a hybrid's on the slab, corrected to the named method on a cluster that is cut from it, and so isn't independent of that hybrid's."}, {"for": ["Cl"], "about": "Plane-wave PAW DFT on slabs in the DFT code, with no zero-point terms. A learned potential proposed the structures, r²SCAN+rVV10 converged them, and any other method is a single point on those. Against seven measured activation energies of eliminations from silanes, halodisilanes and germanes in the gas, r²SCAN+rVV10 with zero-point terms was off by 0.18 eV on average (8%), and missed our mark on the changes between like reactions (0.28 eV off, or about 100% of their mean size). On those molecules ωB97M-V (7%) and CCSD(T) (5%) met our marks. Taking SiF₂, SiCl₂, GeCl₂ or GeBr₂ out of a whole dimer on a perfect (100) terrace needed about twice the energy that their measured desorption temperatures imply (2.1 eV or 93% more, for an assumed prefactor of 10¹⁴ per second), which missed our mark, so a real face probably loses them by another route. RPBE has no dispersion term, so can put a state that dispersion binds, as it does a large adsorbed molecule, far too high. The methods' agreement is therefore also counted without it."}], "members": [{"member": "F", "r²SCAN+rVV10": 2.02, "HSE06-D3(BJ)": 2.11, "rev-vdW-DF2": 1.6, "RPBE": 1.59, "ωB97M-V on a cluster": 2.24}, {"member": "Cl", "note": "Its own record lists a doubt. Its layer is crowded, and the value includes that strain or its relief. ", "r²SCAN+rVV10": 1.1, "HSE06-D3(BJ)": 1.1, "rev-vdW-DF2": 0.94, "RPBE": 0.71}], "agreement": {"margin": 0.03, "all methods but RPBE and ωB97M-V on a cluster": {"on_each_member's_sign": {"agree": 2, "disagree": 0}, "on_each_pair's_order": {"agree": 1, "disagree": 0}}, "all methods": {"on_each_member's_sign": {"agree": 2, "disagree": 0}, "on_each_pair's_order": {"agree": 1, "disagree": 0}}, "HSE06-D3(BJ) against r²SCAN+rVV10": {"on_each_member's_sign": {"agree": 2, "disagree": 0}, "on_each_pair's_order": {"agree": 1, "disagree": 0}, "mean_difference": 0.045, "mean_absolute_difference_as_percent_of_the_mean_size": 2.9, "mean_absolute_difference_in_changes_between_members_as_percent_of_their_mean_size": 9.8}, "rev-vdW-DF2 against r²SCAN+rVV10": {"on_each_member's_sign": {"agree": 2, "disagree": 0}, "on_each_pair's_order": {"agree": 1, "disagree": 0}, "mean_difference": -0.29, "mean_absolute_difference_as_percent_of_the_mean_size": 18.6, "mean_absolute_difference_in_changes_between_members_as_percent_of_their_mean_size": 28.3}, "RPBE against r²SCAN+rVV10": {"on_each_member's_sign": {"agree": 2, "disagree": 0}, "on_each_pair's_order": {"agree": 1, "disagree": 0}, "mean_difference": -0.41, "mean_absolute_difference_as_percent_of_the_mean_size": 26.3, "mean_absolute_difference_in_changes_between_members_as_percent_of_their_mean_size": 4.3}}}, {"quantity": "the largest rise on the whole way from the reactants to the products, any desorption included, in eV", "methods_and_checks": [{"for": ["F"], "about": "Plane-wave PAW DFT on slabs in the DFT code, with no zero-point terms. A learned potential proposed the structures, r²SCAN+rVV10 converged them, and any other method is a single point on those. Against seven measured activation energies of eliminations from silanes, halodisilanes and germanes in the gas, r²SCAN+rVV10 with zero-point terms was off by 0.18 eV on average (8%), and missed our mark on the changes between like reactions (0.28 eV off, or about 100% of their mean size). On those molecules ωB97M-V (7%) and CCSD(T) (5%) met our marks. Taking SiF₂, SiCl₂, GeCl₂ or GeBr₂ out of a whole dimer on a perfect (100) terrace needed about twice the energy that their measured desorption temperatures imply (2.1 eV or 93% more, for an assumed prefactor of 10¹⁴ per second), which missed our mark, so a real face probably loses them by another route. RPBE has no dispersion term, so can put a state that dispersion binds, as it does a large adsorbed molecule, far too high. The methods' agreement is therefore also counted without it. A value “on a cluster” is a hybrid's on the slab, corrected to the named method on a cluster that is cut from it, and so isn't independent of that hybrid's."}, {"for": ["Cl"], "about": "Plane-wave PAW DFT on slabs in the DFT code, with no zero-point terms. A learned potential proposed the structures, r²SCAN+rVV10 converged them, and any other method is a single point on those. Against seven measured activation energies of eliminations from silanes, halodisilanes and germanes in the gas, r²SCAN+rVV10 with zero-point terms was off by 0.18 eV on average (8%), and missed our mark on the changes between like reactions (0.28 eV off, or about 100% of their mean size). On those molecules ωB97M-V (7%) and CCSD(T) (5%) met our marks. Taking SiF₂, SiCl₂, GeCl₂ or GeBr₂ out of a whole dimer on a perfect (100) terrace needed about twice the energy that their measured desorption temperatures imply (2.1 eV or 93% more, for an assumed prefactor of 10¹⁴ per second), which missed our mark, so a real face probably loses them by another route. RPBE has no dispersion term, so can put a state that dispersion binds, as it does a large adsorbed molecule, far too high. The methods' agreement is therefore also counted without it."}], "members": [{"member": "F", "r²SCAN+rVV10": 2.43, "HSE06-D3(BJ)": 2.41, "rev-vdW-DF2": 1.75, "RPBE": 1.59, "ωB97M-V on a cluster": 2.31}, {"member": "Cl", "note": "Its own record lists a doubt. Its layer is crowded, and the value includes that strain or its relief. ", "r²SCAN+rVV10": 1.1, "HSE06-D3(BJ)": 1.1, "rev-vdW-DF2": 0.94, "RPBE": 0.71}], "agreement": {"margin": 0.03, "all methods but RPBE and ωB97M-V on a cluster": {"on_each_member's_sign": {"agree": 2, "disagree": 0}, "on_each_pair's_order": {"agree": 1, "disagree": 0}}, "all methods": {"on_each_member's_sign": {"agree": 2, "disagree": 0}, "on_each_pair's_order": {"agree": 1, "disagree": 0}}, "HSE06-D3(BJ) against r²SCAN+rVV10": {"on_each_member's_sign": {"agree": 2, "disagree": 0}, "on_each_pair's_order": {"agree": 1, "disagree": 0}, "mean_difference": -0.01, "mean_absolute_difference_as_percent_of_the_mean_size": 0.6, "mean_absolute_difference_in_changes_between_members_as_percent_of_their_mean_size": 1.5}, "rev-vdW-DF2 against r²SCAN+rVV10": {"on_each_member's_sign": {"agree": 2, "disagree": 0}, "on_each_pair's_order": {"agree": 1, "disagree": 0}, "mean_difference": -0.42, "mean_absolute_difference_as_percent_of_the_mean_size": 23.8, "mean_absolute_difference_in_changes_between_members_as_percent_of_their_mean_size": 39.1}, "RPBE against r²SCAN+rVV10": {"on_each_member's_sign": {"agree": 2, "disagree": 0}, "on_each_pair's_order": {"agree": 1, "disagree": 0}, "mean_difference": -0.615, "mean_absolute_difference_as_percent_of_the_mean_size": 34.8, "mean_absolute_difference_in_changes_between_members_as_percent_of_their_mean_size": 33.8}}}, {"quantity": "the reaction energy, in eV", "methods_and_checks": [{"for": ["F"], "about": "Plane-wave PAW DFT on slabs in the DFT code, with no zero-point terms. A learned potential proposed the structures, r²SCAN+rVV10 converged them, and any other method is a single point on those. Against seven measured activation energies of eliminations from silanes, halodisilanes and germanes in the gas, r²SCAN+rVV10 with zero-point terms was off by 0.18 eV on average (8%), and missed our mark on the changes between like reactions (0.28 eV off, or about 100% of their mean size). On those molecules ωB97M-V (7%) and CCSD(T) (5%) met our marks. Taking SiF₂, SiCl₂, GeCl₂ or GeBr₂ out of a whole dimer on a perfect (100) terrace needed about twice the energy that their measured desorption temperatures imply (2.1 eV or 93% more, for an assumed prefactor of 10¹⁴ per second), which missed our mark, so a real face probably loses them by another route. RPBE has no dispersion term, so can put a state that dispersion binds, as it does a large adsorbed molecule, far too high. The methods' agreement is therefore also counted without it. A value “on a cluster” is a hybrid's on the slab, corrected to the named method on a cluster that is cut from it, and so isn't independent of that hybrid's."}, {"for": ["Cl"], "about": "Plane-wave PAW DFT on slabs in the DFT code, with no zero-point terms. A learned potential proposed the structures, r²SCAN+rVV10 converged them, and any other method is a single point on those. Against seven measured activation energies of eliminations from silanes, halodisilanes and germanes in the gas, r²SCAN+rVV10 with zero-point terms was off by 0.18 eV on average (8%), and missed our mark on the changes between like reactions (0.28 eV off, or about 100% of their mean size). On those molecules ωB97M-V (7%) and CCSD(T) (5%) met our marks. Taking SiF₂, SiCl₂, GeCl₂ or GeBr₂ out of a whole dimer on a perfect (100) terrace needed about twice the energy that their measured desorption temperatures imply (2.1 eV or 93% more, for an assumed prefactor of 10¹⁴ per second), which missed our mark, so a real face probably loses them by another route. RPBE has no dispersion term, so can put a state that dispersion binds, as it does a large adsorbed molecule, far too high. The methods' agreement is therefore also counted without it."}], "members": [{"member": "F", "r²SCAN+rVV10": 2.43, "HSE06-D3(BJ)": 2.41, "rev-vdW-DF2": 1.75, "RPBE": 0.99, "ωB97M-V on a cluster": 2.31}, {"member": "Cl", "note": "Its own record lists a doubt. Its layer is crowded, and the value includes that strain or its relief. This value counts from a form of the surface 0.09 eV below the prepared one in r²SCAN+rVV10. ", "r²SCAN+rVV10": 0.89, "HSE06-D3(BJ)": 1.07, "rev-vdW-DF2": 0.48, "RPBE": -1.02}], "agreement": {"margin": 0.03, "all methods but RPBE and ωB97M-V on a cluster": {"on_each_member's_sign": {"agree": 2, "disagree": 0}, "on_each_pair's_order": {"agree": 1, "disagree": 0}}, "all methods": {"on_each_member's_sign": {"agree": 1, "disagree": 1}, "on_each_pair's_order": {"agree": 1, "disagree": 0}}, "HSE06-D3(BJ) against r²SCAN+rVV10": {"on_each_member's_sign": {"agree": 2, "disagree": 0}, "on_each_pair's_order": {"agree": 1, "disagree": 0}, "mean_difference": 0.08, "mean_absolute_difference_as_percent_of_the_mean_size": 6.0, "mean_absolute_difference_in_changes_between_members_as_percent_of_their_mean_size": 13.0}, "rev-vdW-DF2 against r²SCAN+rVV10": {"on_each_member's_sign": {"agree": 2, "disagree": 0}, "on_each_pair's_order": {"agree": 1, "disagree": 0}, "mean_difference": -0.545, "mean_absolute_difference_as_percent_of_the_mean_size": 32.8, "mean_absolute_difference_in_changes_between_members_as_percent_of_their_mean_size": 17.5}, "RPBE against r²SCAN+rVV10": {"on_each_member's_sign": {"agree": 1, "disagree": 1}, "on_each_pair's_order": {"agree": 1, "disagree": 0}, "mean_difference": -1.68, "mean_absolute_difference_as_percent_of_the_mean_size": 100.9, "mean_absolute_difference_in_changes_between_members_as_percent_of_their_mean_size": 30.5}}}]}